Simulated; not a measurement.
{"formula": "Tl2MgUSe4", "space_group": "P2/m", "property": "magnetic ordering temperature, exchange couplings and magnons", "method": {"name": "r²SCAN linear response, with a classical Monte Carlo", "program": "The DFT code and UppASD 6.0.2", "known_error": "Our tests had too few crystals with such spins to give its error."}, "notes": ["The spins are turned slightly, with all the electrons free to relax, and the energy is mapped on E = −Σ J e·e over pairs of unit vectors, so a positive J favours parallel spins.", "The response is on a k-mesh of 70 points, with 172 empty bands and a smearing of 0.05 eV.", "The Curie–Weiss temperature is much rougher than an ordering temperature, and can have the wrong sign where couplings compete.", "The remaining notes are on the crystal's structure and ground state.", "A partly filled 5f shell has several states in r²SCAN, and a calculation can end in one that is up to 0.1 eV per atom above the lowest, with another gap and another ranking of the magnetic orders.", "The ground state's moments on uranium are the spins alone, without the orbital moments that spin–orbit coupling brings. The real moments on uranium, and their order, may be quite different, or they may vanish.", "r²SCAN puts the filled 5f levels of uranium too high and the empty ones too low, so the real gap may be much wider than r²SCAN's.", "With spin–orbit coupling a gap in r²SCAN+rVV10 is usually too narrow, so it needn't be nearer the real one than the gap without.", "r²SCAN+rVV10 can choose the wrong magnetic order, or give one to a crystal that really has none."], "caution": "Some of these results are doubtful; see the notes after them.", "structure": {"cell": {"a": 6.926, "b": 4.141, "c": 8.058, "beta": 107.24}, "sites": [["Tl", "1a", 0, 0, 0], ["Tl", "1e", 0.5, 0.5, 0], ["Mg", "1f", 0, 0.5, 0.5], ["U", "1g", 0.5, 0, 0.5], ["Se", "2m", 0.2298, 0, 0.6969], ["Se", "2n", 0.2601, 0.5, 0.2935]], "relaxed_in": "r²SCAN+rVV10", "starting_structure": "a calculated one from the Alexandria database"}, "values": {"neel_temperature_K": null}, "ground_state": {"method": "r²SCAN+rVV10", "program": "dft", "energy_above_hull_meV_per_atom": 18, "magnetic_order": "antiferromagnetic"}, "notes_on_the_results": {"notes": ["Because of the f moments of U, none of the figures below is given as a value.", "In this calculation it is a metal, although the ground state has a gap, so what follows are a metal's couplings and may be far from the insulator's. Its spins are U 2.01 μB, with what they induce around them. Spin–orbit coupling is left out, and the functional describes the f moments of U badly, so what follows may be far from the truth.", "The chief couplings in meV, each with the first atom's number of such neighbours and how their spins lie: U–U +16.7 (2 at 4.14 Å, parallel), +1.4 (4 at 8.07 Å, parallel), −0.2 (2 at 8.07 Å, opposed), +2.9 (2 at 8.28 Å, parallel).", "All of one atom's couplings add up to: U +44.6 meV. In such a sum each counts as positive where it favours this order. The model fades them out between 7 and 14 Å, and each sum is of the faded ones, though the chief couplings are given whole. In the model, parallel spins lie 0.74 meV per spin above this order, with the structure held.", "In the model this order is stable against every small turn, so no spiral, canting or other order lies lower.", "In a classical Monte Carlo (UppASD) it orders at 77 K, against 172 K in mean field. In one direction its order has next to no stiffness, since its layers or chains are hardly coupled or since couplings cancel, and a lone layer or chain of such spins never quite orders. So the Monte Carlo's figure is only an estimate: the temperature at which the order spreads across the finite sample that was simulated, or across one of its layers. Whether and where the real crystal orders would depend on its anisotropy and on quantum fluctuations, which are left out. The Curie–Weiss temperature is +167 K.", "Magnons, by UppASD's linear spin-wave theory without anisotropy: their band is 78 meV wide, and a softer mode lies below the long waves, so no speed is given for them. The higher magnons would be broadened by the electrons' spin flips."]}, "run_times": {"this_property": ["r²SCAN single point (16 atoms, 40 k-points, spin-polarised, light settings): 16 s on 16 vCPUs (Intel Xeon).", "r²SCAN single point with exchange couplings (16 atoms, 70 k-points, spin-polarised): 17 min on 32 vCPUs (Intel Xeon).", "UppASD, classical Heisenberg Monte Carlo temperature scan with the model's ground state and spin waves (2 spins and 46 couplings per cell, supercells of some thousands of spins): 18 s on 16 vCPUs (AMD EPYC).", "Together these used 9.4 vCPU-hours."]}}